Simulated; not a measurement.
{"material": "amorphous Ta₀.₇La₀.₃O₁.₆N₀.₄ on 4H-SiC", "family": "amorphous insulators on GaN and silicon carbide", "design": {"channel": "4H-SiC", "host": "Ta", "guest": "La", "share": 0.3, "nitrogen": 0.2}, "what": "one cell of amorphous Ta₀.₇La₀.₃O₁.₆N₀.₄", "formula": "La10Ta23N13O53", "method": "Quenched from the melt with the learned potential PET-MAD, which also gave the vibrations, and relaxed with its cell in r²SCAN (our DFT code). The gap with vibrations is from one snapshot, so its difference from the gap at rest is noisy. A gap is at Γ. It passes over one filled level for every 20 anions, and up to as many empty ones that are spread over fewer than ten atoms. The optical permittivity is from r²SCAN in VASP.", "check_against_measurements": {"summary": "Barriers for holes were compared with 18 photoemission values from three groups, mostly of simple oxides on GaN. A change of insulator within one group's values was 0.63 eV off, against 1.03 eV for predicting no change, but among the metal oxides alone it was hardly better than predicting no change. Barriers for electrons failed the same check (1.6 eV off, no better than no change), and oxynitrides, the interface's own dipole and the other properties are unchecked.", "properties": {"barrier for holes": {"bar": "missed, with an error in a change of 0.63 eV, where 0.5 was allowed and predicting no change gives 1.03", "least_change_taken_as_resolved": "0.65 eV"}}, "failed": {"barrier for electrons": "an error in a change of 1.63 eV, against a bar of 0.50 and 1.60 for predicting no change"}}, "known_limit": "Against 12 measured cases on GaN and SiC, ten of this method's conduction edges were within about 0.8 eV, as often high as low. MgO's was about 3 eV too low, and that of an oxide of Al and Ti 1.5 eV too high. So a change in the barrier for electrons between insulators was no better than predicting none.", "caveats": ["By our own rule, a cell is partly crystallised if its cations' strongest Bragg peak is over half a perfect crystal's. Glassy ones have 0.15 to 0.4 of it, and some lie between.", "The hybrid's gaps of these glasses can miss those of real films by about 2 eV either way. Silica's is 9.9 eV against a measured 8.9 (Afanas'ev and Stesmans, 2000), and MgO's barriers on GaN are 2.3 eV for holes and 0.1 for electrons, against a measured 1.2 and 2.8 (Supardan and colleagues, 2019)."], "quench_ps": 13.8, "partly_crystallised": false, "density_g_cm3": 7.223, "optical_permittivity_zz": 4.554, "gap_ev": {"r2scan": 3.202, "hse06": 4.038, "dielectric_dependent_pbe0": 4.55, "dielectric_dependent_pbe0_with_vibrations": 4.342}, "cations": {"La": {"anions_around": 7.2, "median_bond_angstrom": 2.541}, "Ta": {"anions_around": 5.391, "median_bond_angstrom": 1.97}}, "largest_force_left_ev_angstrom": 0.054, "structure_from_learned_potential": {"lattice_angstrom": [[11.432, 0.0, 0.0], [0.0, 11.432, 0.0], [0.0, 0.0, 11.432]], "sites_fractional": [["La", 0.1039, 0.0431, 0.3349], ["La", 0.9716, 0.3678, 0.7677], ["La", 0.8105, 0.9766, 0.5523], ["Ta", 0.8076, 0.6845, 0.7165], ["Ta", 0.0118, 0.7543, 0.1396], ["O", 0.8563, 0.9676, 0.8469], ["O", 0.5465, 0.0798, 0.2671], ["Ta", 0.337, 0.8092, 0.0525], ["O", 0.3476, 0.5063, 0.7916], ["O", 0.9119, 0.3791, 0.5732], ["O", 0.1598, 0.7946, 0.0123], ["N", 0.9588, 0.7565, 0.7384], ["O", 0.6324, 0.3978, 0.5352], ["La", 0.2711, 0.2678, 0.544], ["O", 0.0847, 0.393, 0.9433], ["O", 0.4916, 0.8585, 0.0082], ["O", 0.6966, 0.7649, 0.413], ["O", 0.6501, 0.0903, 0.6508], ["Ta", 0.438, 0.0355, 0.3781], ["N", 0.3018, 0.9786, 0.0683], ["O", 0.8926, 0.03, 0.3677], ["O", 0.146, 0.6092, 0.8268], ["La", 0.8231, 0.0962, 0.1975], ["O", 0.88, 0.1472, 0.6862], ["Ta", 0.1309, 0.4869, 0.2526], ["N", 0.765, 0.5256, 0.3467], ["Ta", 0.5252, 0.7355, 0.475], ["Ta", 0.1542, 0.0299, 0.0154], ["O", 0.7665, 0.3611, 0.8613], ["O", 0.4513, 0.9434, 0.7291], ["O", 0.151, 0.407, 0.6667], ["O", 0.8794, 0.5557, 0.8296], ["O", 0.7116, 0.9859, 0.0287], ["O", 0.8008, 0.5134, 0.0769], ["N", 0.0477, 0.0937, 0.1298], ["Ta", 0.5753, 0.3397, 0.0821], ["Ta", 0.0881, 0.7662, 0.8474], ["O", 0.4144, 0.102, 0.5307], ["O", 0.0861, 0.5943, 0.1273], ["N", 0.161, 0.8785, 0.4639], ["Ta", 0.2451, 0.788, 0.348], ["O", 0.8969, 0.8885, 0.1244], ["O", 0.5354, 0.1276, 0.8552], ["O", 0.6623, 0.2104, 0.0414], ["Ta", 0.9524, 0.3211, 0.432], ["Ta", 0.8172, 0.8715, 0.9711], ["Ta", 0.4946, 0.0966, 0.6942], ["O", 0.7199, 0.8167, 0.6797], ["Ta", 0.0737, 0.8074, 0.5852], ["O", 0.9159, 0.6974, 0.2629], ["N", 0.5264, 0.5889, 0.3798], ["Ta", 0.7454, 0.5109, 0.9163], ["O", 0.345, 0.4983, 0.561], ["O", 0.4285, 0.2588, 0.6864], ["O", 0.1295, 0.171, 0.7001], ["O", 0.522, 0.6785, 0.6244], ["O", 0.7255, 0.7457, 0.918], ["Ta", 0.2287, 0.5439, 0.6778], ["Ta", 0.6025, 0.4395, 0.3829], ["O", 0.1809, 0.8233, 0.7248], ["N", 0.1615, 0.3345, 0.1666], ["N", 0.4394, 0.3745, 0.3678], ["O", 0.8187, 0.6118, 0.5713], ["O", 0.0023, 0.9633, 0.6332], ["O", 0.1361, 0.6472, 0.5847], ["La", 0.7426, 0.1458, 0.8514], ["Ta", 0.331, 0.3159, 0.2424], ["Ta", 0.0148, 0.0796, 0.758], ["O", 0.1125, 0.8448, 0.2309], ["O", 0.3577, 0.69, 0.937], ["N", 0.9784, 0.4431, 0.317], ["O", 0.8255, 0.2695, 0.3406], ["O", 0.662, 0.5853, 0.7845], ["N", 0.6536, 0.3693, 0.2253], ["N", 0.3158, 0.4957, 0.2123], ["O", 0.9325, 0.7876, 0.489], ["O", 0.9538, 0.7496, 0.9743], ["O", 0.0747, 0.2144, 0.4478], ["Ta", 0.8272, 0.6726, 0.408], ["La", 0.52, 0.4456, 0.6925], ["La", 0.4972, 0.0573, 0.0502], ["Ta", 0.8198, 0.4233, 0.2206], ["N", 0.3617, 0.7153, 0.4428], ["O", 0.3236, 0.9415, 0.3112], ["O", 0.2148, 0.4094, 0.3926], ["O", 0.0824, 0.9606, 0.8759], ["N", 0.4231, 0.278, 0.1061], ["O", 0.3376, 0.7427, 0.1977], ["Ta", 0.0568, 0.2656, 0.0488], ["La", 0.261, 0.5092, 0.9838], ["O", 0.1811, 0.6273, 0.3455], ["La", 0.5274, 0.7743, 0.8157], ["O", 0.3049, 0.1699, 0.3332], ["Ta", 0.353, 0.5387, 0.3791], ["O", 0.5796, 0.4623, 0.9686], ["O", 0.5186, 0.9059, 0.4477], ["O", 0.9653, 0.1875, 0.8943], ["O", 0.9043, 0.2966, 0.1207], ["O", 0.1905, 0.1781, 0.9651]]}, "structure_after_r2scan": {"lattice_angstrom": [[11.664, 0.127, 0.183], [0.127, 11.568, 0.311], [0.183, 0.311, 11.224]], "sites_fractional": [["La", 0.1048, 0.0444, 0.3383], ["La", 0.9831, 0.3696, 0.7872], ["La", 0.8087, 0.9766, 0.5445], ["Ta", 0.8074, 0.6851, 0.7191], ["Ta", 0.0122, 0.7567, 0.1364], ["O", 0.8538, 0.9692, 0.8184], ["O", 0.5396, 0.0735, 0.2666], ["Ta", 0.3335, 0.8225, 0.0271], ["O", 0.3367, 0.5021, 0.8077], ["O", 0.9244, 0.3825, 0.5927], ["O", 0.1617, 0.7672, 0.002], ["N", 0.955, 0.7549, 0.7349], ["O", 0.6253, 0.3886, 0.5545], ["La", 0.2691, 0.2595, 0.5557], ["O", 0.0777, 0.4092, 0.9664], ["O", 0.4902, 0.8646, 0.0078], ["O", 0.6908, 0.7557, 0.4083], ["O", 0.6501, 0.0894, 0.6479], ["Ta", 0.4314, 0.0314, 0.3802], ["N", 0.2873, 0.9872, 0.0283], ["O", 0.8976, 0.0306, 0.356], ["O", 0.1393, 0.6119, 0.8253], ["La", 0.837, 0.0943, 0.1792], ["O", 0.8809, 0.1428, 0.6489], ["Ta", 0.1323, 0.4856, 0.2788], ["N", 0.7614, 0.521, 0.355], ["Ta", 0.5242, 0.7294, 0.4728], ["Ta", 0.1443, 0.0541, 0.9887], ["O", 0.7742, 0.3549, 0.8607], ["O", 0.449, 0.9607, 0.7499], ["O", 0.1583, 0.4017, 0.6804], ["O", 0.8776, 0.554, 0.8334], ["O", 0.7152, 0.9875, 0.0122], ["O", 0.7951, 0.4991, 0.0809], ["N", 0.0552, 0.1016, 0.1262], ["Ta", 0.5847, 0.3298, 0.0952], ["Ta", 0.0847, 0.7696, 0.8406], ["O", 0.42, 0.0991, 0.5351], ["O", 0.0857, 0.5954, 0.1481], ["N", 0.1593, 0.8679, 0.4499], ["Ta", 0.2478, 0.7878, 0.3326], ["O", 0.904, 0.8985, 0.1088], ["O", 0.5432, 0.1421, 0.8564], ["O", 0.6695, 0.2035, 0.0492], ["Ta", 0.9482, 0.3135, 0.4527], ["Ta", 0.8227, 0.8769, 0.9561], ["Ta", 0.4973, 0.1061, 0.6961], ["O", 0.7172, 0.8135, 0.6672], ["Ta", 0.0644, 0.7984, 0.5734], ["O", 0.9075, 0.7, 0.2579], ["N", 0.5299, 0.5793, 0.3903], ["Ta", 0.7456, 0.4986, 0.9181], ["O", 0.3478, 0.5059, 0.5704], ["O", 0.4247, 0.2622, 0.688], ["O", 0.1318, 0.1555, 0.6903], ["O", 0.5106, 0.6794, 0.6303], ["O", 0.7325, 0.7588, 0.9059], ["Ta", 0.2262, 0.5401, 0.6847], ["Ta", 0.6, 0.4285, 0.3972], ["O", 0.1715, 0.8252, 0.7103], ["N", 0.1719, 0.3362, 0.1912], ["N", 0.4411, 0.3703, 0.3807], ["O", 0.8168, 0.6086, 0.5768], ["O", 0.0021, 0.959, 0.6098], ["O", 0.1323, 0.6425, 0.5869], ["La", 0.7448, 0.1501, 0.8355], ["Ta", 0.342, 0.3178, 0.2526], ["Ta", 0.0054, 0.0729, 0.7346], ["O", 0.1114, 0.8435, 0.22], ["O", 0.3646, 0.7121, 0.9096], ["N", 0.9795, 0.4362, 0.3289], ["O", 0.8227, 0.272, 0.3638], ["O", 0.6636, 0.5884, 0.7931], ["N", 0.659, 0.3611, 0.2386], ["N", 0.3199, 0.4945, 0.2189], ["O", 0.9284, 0.7801, 0.4808], ["O", 0.953, 0.7507, 0.9728], ["O", 0.0733, 0.2112, 0.4504], ["Ta", 0.822, 0.6659, 0.4082], ["La", 0.5099, 0.4527, 0.7105], ["La", 0.4996, 0.0579, 0.0485], ["Ta", 0.8199, 0.4178, 0.2359], ["N", 0.3686, 0.7157, 0.4237], ["O", 0.3264, 0.9424, 0.3009], ["O", 0.2176, 0.4158, 0.4151], ["O", 0.0738, 0.9592, 0.8705], ["N", 0.4343, 0.2721, 0.1196], ["O", 0.3273, 0.7464, 0.1741], ["Ta", 0.0736, 0.2804, 0.0781], ["La", 0.2469, 0.5441, 0.9975], ["O", 0.1909, 0.627, 0.3508], ["La", 0.5388, 0.7868, 0.8098], ["O", 0.3057, 0.1684, 0.3436], ["Ta", 0.3574, 0.5392, 0.3842], ["O", 0.5835, 0.4481, 0.9701], ["O", 0.51, 0.8984, 0.4515], ["O", 0.9563, 0.171, 0.8696], ["O", 0.9155, 0.2961, 0.1367], ["O", 0.1796, 0.2074, 0.9537]]}, "run_times": ["r²SCAN and HSE06 on the channel's crystal in our DFT code (8 atoms): 8 s on 16 vCPUs (Intel Xeon).", "melt, quench and vibrations of the glass with PET-MAD, 6 runs (99 atoms): 1,516 to 1,708 s each on 4 vCPUs (AMD EPYC).", "r²SCAN relaxation of the glass in our DFT code, 6 runs (99 atoms): 224 to 492 s each on 16 vCPUs (AMD EPYC, Intel Xeon).", "levels of the glass in our DFT code, once with HSE06 and twice with dielectric-dependent PBE0, 6 runs (99 atoms): 242 to 679 s each on 16 vCPUs (AMD EPYC, Intel Xeon).", "melt and quench of the insulator on the channel with PET-MAD, 10 runs (269 atoms): 747 to 1,552 s each on 16 vCPUs (AMD EPYC, Intel Xeon).", "r²SCAN relaxation of the stack in our DFT code, 10 runs (365 atoms): 240 to 671 s each on 16 vCPUs (AMD EPYC, Intel Xeon)."]}